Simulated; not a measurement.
{"formula": "Sr2RuTaO6", "space_group": "C2/m", "property": "magnetic ground state among collinear orders", "method": {"name": "r²SCAN", "program": "dft", "known_error": "On oxides and halides that come out as metals without a U in our tests, it told rightly whether a magnet has a net moment or is an antiferromagnet in 25 of 44, and gave moments to 32 of 38 that have no magnetic order. Its competing phases and elements may have used one too. Put on one zero, their energies agreed within 0.13 meV per atom in nine of ten, but about one magnetic run in fifty ended in another state."}, "notes": ["The moments are spins alone, and a site's is that within a sphere whose radius is about 0.4 of its atom's shortest bond. That holds only a third to three quarters of a 4d or 5d ion's spin.", "A label such as O1 counts that element's sites, in the structure's order.", "The values with spin–orbit coupling rest on a further run, with no atom moved and the spins started along c. All the others leave it out.", "Without a U, r²SCAN can turn an insulating oxide or halide with moments into a metal.", "The magnetic orders were compared without spin–orbit coupling, which is strong on Ru, and can change which is lowest.", "r²SCAN can give a metal moments that are too large, or that the real one lacks, and can choose the wrong order."], "caution": "Some of these results are doubtful; see the notes after them.", "structure": {"cell": {"a": 9.75, "b": 5.601, "c": 5.684, "beta": 125.83}, "sites": [["Sr", "4i", 0.252, 0, 0.7495], ["Ru", "2a", 0, 0, 0], ["Ta", "2d", 0, 0.5, 0.5], ["O", "4i", 0.2524, 0, 0.203], ["O", "8j", 0.0255, 0.2526, 0.2803]], "relaxed_in": "r²SCAN", "starting_structure": "a calculated one, made by putting other elements into a structure from the Materials Project or the Crystallography Open Database and relaxing it with the learned potential PET-OMat"}, "values": {"magnetic_order": "ferromagnetic", "kind_of_order_is_decided_in_this_method": true, "net_moment_μB_per_formula_unit": 1.0, "magnetisation_T": 0.093, "site_moments_μB": {"Ru": 0.61, "O1": 0.05, "O2": 0.03}, "spin_polarisation_at_fermi_level_percent": -100, "whole_band_gap_of_the_insulating_spin_eV": 1.92, "with_spin_orbit": {"sizes_of_spin_moments_μB": {"Ru": 0.6}, "net_spin_moment_μB_per_formula_unit": 0.99}, "without_it_on_the_same_k_points": {"sizes_of_spin_moments_μB": {"Ru": 0.61}, "net_spin_moment_μB_per_formula_unit": 1.0}, "list_of_orders": [{"order": "parallel spins", "energy_meV_per_magnetic_atom": 0}, {"order": "spins opposed in 1/5 of the Ru–Ru pairs at 5.61 Å and half at 5.68 Å", "energy_meV_per_magnetic_atom": 21}, {"order": "spins opposed in 2/5 of the Ru–Ru pairs at 5.61 Å and all at 5.68 Å", "energy_meV_per_magnetic_atom": 38}, {"order": "spins opposed in 3/5 of the Ru–Ru pairs at 5.61 Å and none at 5.68 Å", "energy_meV_per_magnetic_atom": 41}]}, "ground_state": {"method": "r²SCAN", "program": "dft", "energy_above_hull_meV_per_atom": 15}, "notes_on_the_results": {"notes": ["By their coarse meshes of k-points, the list's energies can be several meV off.", "The polarisation is averaged over about 0.1 eV, and is negative since it favours the minority spin.", "This is the lowest state found from 11 collinear starts. The list's distances and energies, per Ru, are from rougher runs with fewer k-points, on the structure relaxed from parallel spins. With the two compared states relaxed and with the full k-points, the best other state of short period (spins opposed in 2/5 of the pairs at 5.61 Å and all at 5.68 Å) lies 40 meV per Ru higher. An order that turns over less often, as with two layers up and two down, or unevenly, as with one spin in four, lies closer to parallel spins, at +19.6 meV per Ru with the full k-points, but isn't counted as the best other state. The list leaves out further states, from +46 up.", "It is a half-metal, with its gap in the majority spin."]}}